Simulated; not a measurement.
{"formula": "La3AlSe6", "space_group": "Cmc2_1", "property": "relaxed structure and formation energy", "method": {"name": "r²SCAN+rVV10", "program": "dft", "known_error": "On compounds with a large volume per atom in our tests, it missed measured formation enthalpies by 0.06 eV per atom and volumes by 1.7% on average. Its competing phases and elements may have used any of our builds. Put on one zero, their energies agreed within 0.13 meV per atom in nine of ten, but about one magnetic run in fifty ended in another state."}, "notes": ["A learned potential took the relaxation's first steps, and DFT finished it. No distortion of lower symmetry was looked for, except any that an order of spins or orbitals brings, so the crystal may be unstable against one.", "The hull is built from a list of measured and predicted phases of these elements, in the same method. Most of those were relaxed by a learned potential and then loosely by DFT, which in a few left the potential's cell as it was.", "A label such as La1 counts that element's sites, in the structure's order.", "The formation energy is relative to double hcp La, fcc Al and trigonal Se.", "Our list of phases has no other structure of this formula, so none was compared.", "The gap in r²SCAN+rVV10 is typically 20 to 30% too narrow, by our tests."], "structure": {"cell": {"a": 11.627, "b": 14.387, "c": 6.975}, "sites": [["La", "4a", 0, 0.1023, 0], ["La", "8b", 0.1838, 0.3998, 0.0842], ["Al", "4a", 0, 0.3016, 0.6285], ["Se", "4a", 0, 0.2821, 0.2888], ["Se", "4a", 0, 0.4577, 0.7604], ["Se", "8b", 0.1613, 0.0272, 0.2925], ["Se", "8b", 0.163, 0.2379, 0.79]], "relaxed_in": "r²SCAN+rVV10", "before_relaxation": {"source": "a calculated one from the Alexandria database", "space_group": "Cmc2_1", "cell": {"a": 11.699, "b": 14.539, "c": 7.013}, "sites": [["La", "4a", 0, 0.1029, 0], ["La", "8b", 0.1841, 0.3994, 0.0802], ["Al", "4a", 0, 0.3023, 0.6276], ["Se", "4a", 0, 0.2836, 0.2854], ["Se", "4a", 0, 0.4582, 0.7597], ["Se", "8b", 0.1611, 0.0245, 0.291], ["Se", "8b", 0.163, 0.2378, 0.7892]]}}, "values": {"formation_energy_eV_per_atom": -2.014, "energy_above_hull_meV_per_atom": 24, "cohesive_energy_eV_per_atom": 5.28, "band_gap_eV": 2.17, "gap_is_direct": true, "least_direct_gap_eV": 2.17, "density_g_per_cm3": 5.22, "volume_Å3_per_atom": 29.17, "magnetic_order": "none", "dimensions_of_bonding": 3, "is_polar": true, "nearest_neighbours_Å": {"Al–Se": 2.39, "La–Se": 2.91}, "neighbours": {"La1 and La2": "7 Se at 2.91 to 3.28 Å", "Al": "4 Se (3 at 2.39 and 1 at 2.43 Å) [AlSe₄ tetrahedron, angles 100 to 119°]", "Se1 and Se4": "1 Al at 2.39 Å and 3 La at 3.03 to 3.28 Å", "Se2": "1 Al at 2.43 Å and 4 La (2 at 3.21 and 2 at 3.22 Å)", "Se3": "4 La at 2.91 to 3.01 Å"}, "shortest_distances_of_other_pairs_Å": {"La–Al": 3.86}, "lowest_mixture_of_other_formulas": [{"formula": "La9Al5Se21", "space_group": "R3", "share_of_atoms": 0.7, "formation_energy_eV_per_atom": -1.901, "structure_is_from": "the Materials Project"}, {"formula": "La2Se3", "space_group": "Pnma", "share_of_atoms": 0.3, "formation_energy_eV_per_atom": -2.356, "structure_is_by_analogy": true}], "energy_above_that_mixture_meV_per_atom": 24}, "notes_on_the_results": {"notes": ["Through its 7 Se, La1 shares edges with 8 La and 1 Al, and corners with 2 La and 1 Al. Through its 7 Se, La2 shares a face with 1 La, edges with 5 La and 1 Al, and corners with 5 La and 3 Al. Through its 4 Se, Al shares edges with 3 La, and corners with 7 La.", "The relaxed crystal is itself among the listed phases, one from Alexandria.", "No moments survive from a start with parallel spins.", "The band gap is direct, at the zone-boundary point k = (0, 1, 0). Here k is in the reciprocal axes of the conventional cell."]}, "run_times": {"relaxation_and_ground_state": ["The learned potential PET-MAD, first guess at the structure, which DFT may not use (20 atoms): 17 s on 4 vCPUs (AMD EPYC).", "r²SCAN+rVV10 single point (20 atoms, 16 k-points, spin-polarised): 51 s on 4 vCPUs (AMD EPYC).", "r²SCAN+rVV10 single point (20 atoms, 64 k-points): 20 s on 16 vCPUs (AMD EPYC).", "r²SCAN+rVV10 relaxation (20 atoms, 16 k-points, 6 steps): 18 s on 16 vCPUs (AMD EPYC).", "r²SCAN+rVV10 single point with band energies, 2 runs (20 atoms, 16 k-points): 26 s (bands at 26 k-points) and 33 s (bands at 46 k-points) on 16 vCPUs (AMD EPYC).", "Together these used 30 vCPU-minutes."]}}